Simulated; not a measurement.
{"material": "amorphous Al₇₇La₂₃ oxynitride with 24% N", "nominal_atomic_percent": {"Al": 32.92, "La": 9.83, "N": 13.74, "O": 43.51}, "how_its_cells_were_made": "The learned potential PET-MAD-S 1.6 cooled 6 melts of about 102 atoms (starting temperature 3500 to 4200 K) at 77 to 93 K/ps, with its pressure corrected to DFT's, to 45% of their starting temperature, and then to 300 K in a few ps. VASP, in r²SCAN+rVV10 without spin, then relaxed each glass's atoms and volume at 0 K. Springs kept the hot anions from pairing. So fast a quench leaves more disorder than a real glass has, and the composition may really crystallise or unmix.", "cell": "Number 5 of 6. One cell's values scatter about the glass's.", "atoms_in_the_cell": {"Al": 34, "La": 10, "N": 14, "O": 45}, "structure": {"method": "A learned potential's quench, last relaxed in r²SCAN+rVV10 by our DFT code.", "cubic_cell_side_angstrom": 11.068, "positions_angstrom": {"Al": [[8.05, 3.94, 2.06], [2.18, 5.02, 0.77], [2.2, 4.4, 7.12], [5.17, 4.57, 3.13], [5.24, 4.94, 0.31], [4.64, 10.13, 10.67], [8.69, 8.69, 3.36], [10.69, 3.97, 1.2], [4.19, 7.55, 1.74], [8.28, 2.15, 4.74], [7.1, 4.76, 6.0], [5.25, 5.59, 8.28], [0.61, 8.67, 2.62], [6.12, 6.81, 3.97], [5.84, 7.7, 9.87], [4.75, 10.68, 7.72], [0.02, 2.72, 8.45], [9.52, 6.37, 3.44], [1.83, 9.3, 8.16], [4.64, 9.55, 4.45], [6.19, 7.76, 6.63], [1.11, 6.78, 5.35], [10.92, 5.46, 9.43], [2.37, 2.74, 2.72], [2.31, 6.81, 8.07], [8.21, 10.36, 6.11], [6.19, 9.92, 2.19], [2.2, 10.69, 2.67], [5.94, 0.71, 5.17], [2.56, 8.22, 0.05], [5.13, 2.76, 6.95], [1.74, 9.34, 5.39], [10.6, 10.94, 4.69], [10.71, 10.94, 7.71]], "La": [[2.59, 1.24, 5.92], [0.87, 0.46, 10.93], [7.77, 3.87, 9.61], [9.24, 0.73, 2.05], [3.61, 2.33, 9.66], [9.36, 8.26, 0.06], [7.7, 11.02, 9.48], [9.34, 7.69, 6.97], [5.55, 1.94, 1.7], [10.97, 3.76, 4.84]], "N": [[7.71, 2.3, 2.93], [1.62, 7.98, 6.77], [6.15, 4.16, 7.48], [10.12, 7.81, 2.38], [2.95, 10.24, 4.31], [9.24, 9.72, 4.74], [7.54, 0.95, 5.88], [3.65, 4.12, 0.16], [1.8, 9.34, 1.32], [6.29, 4.32, 1.66], [5.99, 5.78, 9.99], [0.64, 10.71, 6.13], [7.85, 7.09, 3.68], [4.46, 8.32, 0.04]], "O": [[7.39, 8.52, 10.17], [10.46, 6.32, 5.05], [1.35, 4.09, 2.09], [8.98, 4.09, 0.54], [5.15, 1.31, 7.98], [5.1, 10.43, 6.0], [4.94, 2.11, 5.34], [7.28, 9.04, 6.77], [10.06, 1.33, 8.41], [0.56, 10.13, 8.97], [3.4, 3.1, 7.33], [9.95, 1.53, 4.42], [1.33, 8.05, 4.14], [7.88, 9.62, 2.1], [5.5, 9.98, 9.13], [0.85, 3.11, 6.93], [7.4, 6.42, 6.58], [4.82, 6.28, 2.75], [4.97, 8.78, 2.75], [1.6, 2.33, 4.22], [2.65, 6.73, 1.11], [6.86, 1.98, 10.51], [5.27, 7.9, 5.12], [5.35, 7.42, 8.11], [3.55, 5.62, 7.78], [3.3, 0.14, 10.43], [9.98, 6.91, 9.2], [9.5, 10.61, 11.0], [1.19, 5.47, 8.29], [9.68, 4.69, 2.79], [1.84, 5.22, 5.57], [5.76, 10.95, 3.59], [4.0, 3.33, 3.01], [6.0, 5.09, 4.61], [10.03, 4.05, 8.91], [2.58, 1.17, 1.91], [5.79, 10.8, 0.76], [1.35, 2.3, 9.54], [2.21, 8.0, 9.39], [9.23, 10.06, 7.61], [10.77, 2.17, 1.15], [0.5, 5.12, 0.0], [8.47, 3.78, 5.46], [3.05, 10.39, 7.62], [0.38, 10.52, 3.13]]}}, "density": {"method": "The volume that VASP's r²SCAN+rVV10 gave after the learned potential's quench.", "known_error": "It was 4% from the measured density (root mean square) in 45 oxide glasses and dense films.", "g_per_cm3": 3.95}, "thermal_conductivity": {"method": "Calculated by the harmonic theory of Allen and Feldman, in r²SCAN+rVV10 without spin, by our plane-wave PAW DFT code. That relaxed the cell's atoms again at its volume, to 0.003 eV/Å, and found its force constants by perturbation theory, at 500 eV and Γ. They were interpolated to 4×4×4 wavevectors, with the long-ranged forces of the Born charges. A mode's diffusivity sums its couplings to the others by the heat flux, and we gave that sum's delta function a Gaussian's standard deviation of 1.3 meV, which is four spacings of the lower half of the modes. The modes have Bose–Einstein statistics, and the structure is frozen at every temperature. Anharmonicity, the long free paths of sound waves, any electrons' heat and a film's interfaces are left out.", "known_error": "It usually reads low, and it failed its check on films. For about 55 bulk oxide glasses at room temperature, it gave a median 0.8 of the measured value, and 0.65 to 1.1 for eight in ten. About a quarter of those were measured as diffusivities, which we multiplied by our own heat capacities. For 19 oxide and nitride films the median was 0.8 too, but that range was 0.5 to 1.6, and it predicted the changes between one laboratory's films no better than assuming none. In–Zn and In–Ga–Zn oxides read 0.45 to 0.75, and no oxide of Hf or Zr could be checked. Other temperatures are nearly unchecked, and the cold values can be much lower still, as Si₃N₄'s was at 100 K.", "at_300_k_w_per_m_k": 1.0, "along_x_y_and_z_at_300_k_w_per_m_k": [0.969, 1.13, 0.899], "by_temperature_w_per_m_k": {"100 K": 0.422, "150 K": 0.639, "200 K": 0.799, "250 K": 0.915, "300 K": 1.0, "400 K": 1.11, "500 K": 1.17, "600 K": 1.21}}, "dielectric_response": {"method": "Perturbation theory in r²SCAN+rVV10 by our DFT code, on a shifted 2×2×2 mesh, with the ions' part from the harmonic modes at Γ. One soft mode can dominate that part in a cell.", "known_error": "These weren't themselves checked against measurements. In 356 oxide cells both constants were a median 2% above those of a method in VASP, whose static constant erred by about 25% against measured oxides. That one was 1.6 to 1.8 times too high for five of nine films with much La or Zr, and only 0.4 to 0.6 of the four highest measured constants, those of Nb₂O₅, SrTa₂O₆, LaLuO₃ and a bismuth borate.", "electronic_dielectric_constant": 3.52, "static_dielectric_constant": 12.2, "mean_born_charges_e": {"Al": 2.61, "La": 3.88, "N": -2.37, "O": -2.1}}, "run_times": ["r²SCAN+rVV10 relaxation, perturbation theory with a field and Allen–Feldman sums in our DFT code (103 atoms): 443 s on 16 vCPUs (AMD EPYC)."]}